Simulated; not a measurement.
{"formula": "Ir2TaGa", "space_group": "I4/mmm", "property": "relaxed structure and formation energy", "method": {"name": "r²SCAN", "program": "dft", "known_error": "On alloys and other crystals with few anions or none in our tests, it missed measured formation enthalpies by 0.05 eV per atom and volumes by 1.5% on average. Its competing phases and elements may have used any of our builds. Put on one zero, their energies agreed within 0.13 meV per atom in nine of ten, but about one magnetic run in fifty ended in another state."}, "notes": ["A learned potential took the relaxation's first steps, and DFT finished it. No distortion of lower symmetry was looked for, except any that an order of spins or orbitals brings, so the crystal may be unstable against one.", "The values with spin–orbit coupling rest on a further run, with no atom moved. All the others leave it out.", "The hull is built from a list of measured and predicted phases of these elements, in the same method. Most of those were relaxed by a learned potential and then loosely by DFT, which in a few left the potential's cell as it was.", "In our tests the cohesive energies of 22 transition metals missed by 0.4 eV per atom on average, and a compound carries its elements' errors in proportion.", "The states at the Fermi level are averaged over about 0.1 eV.", "The formation energy is relative to fcc Ir, bcc Ta and α-Ga."], "structure": {"cell": {"a": 4.021, "c": 7.413}, "sites": [["Ir", "4d", 0, 0.5, 0.25], ["Ta", "2a", 0, 0, 0], ["Ga", "2b", 0, 0, 0.5]], "relaxed_in": "r²SCAN", "before_relaxation": {"source": "a calculated one from the Alexandria database", "space_group": "I4/mmm", "cell": {"a": 4.051, "c": 7.476}, "sites": [["Ir", "4d", 0, 0.5, 0.25], ["Ta", "2a", 0, 0, 0], ["Ga", "2b", 0, 0, 0.5]]}}, "values": {"formation_energy_eV_per_atom": -0.657, "energy_above_hull_meV_per_atom": 0, "cohesive_energy_eV_per_atom": 6.92, "band_gap_eV": 0.0, "states_at_fermi_level_per_eV_per_atom": 0.15, "unenhanced_sommerfeld_coefficient_mJ_per_K2_per_mol_of_atoms": 0.36, "density_g_per_cm3": 17.6, "volume_Å3_per_atom": 14.98, "magnetic_order": "none", "formation_energy_with_spin_orbit_eV_per_atom": -0.65, "band_gap_with_spin_orbit_eV": 0.0, "states_at_fermi_level_with_spin_orbit_per_eV_per_atom": 0.13, "dimensions_of_bonding": 3, "is_polar": false, "nearest_neighbours_Å": {"Ir–Ga": 2.73, "Ir–Ta": 2.73}, "neighbours": {"Ir": "4 Ta at 2.73 Å, 4 Ga at 2.73 Å and 4 Ir at 2.84 Å [cuboctahedron]", "Ta": "8 Ir at 2.73 Å and 4 Ga at 2.84 Å [cuboctahedron]", "Ga": "8 Ir at 2.73 Å and 4 Ta at 2.84 Å [cuboctahedron]"}, "lowest_mixture_of_other_formulas": [{"formula": "TaIrGa", "space_group": "P-62m", "share_of_atoms": 0.462, "formation_energy_eV_per_atom": -0.614, "structure_is_from": "OQMD"}, {"formula": "TaIr3", "space_group": "Pm-3m", "share_of_atoms": 0.385, "formation_energy_eV_per_atom": -0.751, "structure_is_from": "the Materials Project"}, {"formula": "Ir3Ga5", "space_group": "P-4n2", "share_of_atoms": 0.154, "formation_energy_eV_per_atom": -0.517, "structure_is_from": "the Materials Project"}], "energy_above_that_mixture_meV_per_atom": -5}, "notes_on_the_results": {"notes": ["Another structure of this formula, one from Alexandria in space group P4/mmm, lies 17 meV per atom above the crystal.", "The relaxed crystal is itself among the listed phases, one from Alexandria.", "No lower state came from starting with parallel spins.", "Its electrons could fill whole bands, but these overlap the next by at least 1.08 eV."]}, "run_times": {"relaxation_and_ground_state": ["The learned potential PET-MAD, first guess at the structure, which DFT may not use (4 atoms): 19 s on 4 vCPUs (AMD EPYC).", "r²SCAN single point, 4 runs (4 atoms): from 6 s (576 k-points, light settings) to 8 s (576 k-points, spin-polarised, light settings) on 4 vCPUs (Intel Xeon), summing to 29 s.", "r²SCAN relaxation (4 atoms, 600 k-points, 5 steps): 13 s on 4 vCPUs (Intel Xeon).", "r²SCAN relaxation (4 atoms, 3,456 k-points, 4 steps): 10 s on 16 vCPUs (Intel Xeon).", "r²SCAN single point with band energies (4 atoms, 800 k-points, bands at 301 k-points): 14 s on 4 vCPUs (Intel Xeon).", "r²SCAN single point with density of states (4 atoms, 14×14×14 k-mesh): 17 s on 4 vCPUs (Intel Xeon).", "r²SCAN+SOC single point with density of states (4 atoms, 14×14×14 k-mesh): 22 s on 16 vCPUs (Intel Xeon).", "Together these used 15 vCPU-minutes."]}}